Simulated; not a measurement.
{"formula": "K3HgF6", "space_group": "P2_1/c", "property": "effective masses", "method": {"name": "r²SCAN without spin–orbit coupling or phonons, as the bare bands' conductivity masses, averaged over each edge's carriers at 300 K", "program": "The DFT code and BoltzTraP2 26.3.1"}, "notes": ["A carrier's mass is the harmonic mean over directions.", "The distance to the next band is the least at one k-point, among the states within 0.1 eV of the edge.", "A density-of-states mass is that of one band with both spins which would hold as many carriers.", "Spin–orbit coupling on its heavy atoms can change the masses markedly.", "The moments are held in their order, which a real crystal may have lost at 300 K. Another order, even of nearly the same energy, can halve or double a heavy mass.", "Values are capped at 50 mₑ. A heavier mass is only rough, and the interpolation's noise can make it far too light.", "Coordinates of k are in the reciprocal axes of the conventional cell.", "The remaining notes are on the crystal's structure and ground state.", "r²SCAN can choose the wrong magnetic order, or give one to a crystal that really has none."], "caution": "Some of these results are doubtful; see the notes after them.", "values": {"electron_mass_mₑ": 14, "electron_masses_by_direction_mₑ": {"along b": 13, "at 7° from the normal to the ab plane": 14, "at 7° from a": 16}, "electron_density_of_states_mass_mₑ": 7.4, "effective_density_of_conduction_states_at_300_K_per_cm3": 5e+20, "conduction_bottom_at": "Γ", "distance_to_the_next_conduction_band_of_its_spin_eV": 0.0, "distance_to_the_conduction_bottom_of_the_other_spin_eV": 3.94, "hole_mass_mₑ": 7.8, "hole_masses_by_direction_mₑ": {"along b": 4.7, "along a": 5.9, "normal to the ab plane": "over 50"}, "hole_density_of_states_mass_mₑ": 8.9, "effective_density_of_valence_states_at_300_K_per_cm3": 6.7e+20, "valence_top_at": "zone-boundary point k = (0.5, 0, 0)", "distance_to_the_next_valence_band_of_its_spin_eV": 0.0, "distance_to_the_valence_top_of_the_other_spin_eV": 0.18}, "structure": {"cell": {"a": 6.287, "b": 6.658, "c": 10.574, "beta": 124.18}, "sites": [["K", "2a", 0, 0, 0], ["K", "4e", 0.2145, 0.0584, 0.7419], ["Hg", "2d", 0.5, 0, 0.5], ["F", "4e", 0.1898, 0.1764, 0.4618], ["F", "4e", 0.2195, 0.7239, 0.4108], ["F", "4e", 0.4023, 0.0667, 0.2802]], "relaxed_in": "r²SCAN", "starting_structure": "a calculated one from the Alexandria database"}, "ground_state": {"method": "r²SCAN", "program": "dft", "energy_above_hull_meV_per_atom": 2, "magnetic_order": "ferromagnetic", "kind_of_order_is_decided_in_this_method": false}, "notes_on_the_results": {"notes": ["Holes, whose edge lies at the zone-boundary point k = (0.5, 0, 0): 4.69 mₑ along b, 5.86 along a and over 450 normal to the ab plane, with a harmonic mean of 7.77. Their density-of-states mass, that of one band with both spins which would hold as many carriers as all their valleys do, is 8.93 mₑ. At the edge's own wavevector, the next band of its spin lies 0.01 eV lower. Among the states within 0.1 eV of the edge, that vertical distance falls to zero. The other spin's edge lies about 0.18 eV lower.", "The gap of these bands, 0.31 eV, is well under HSE06's, 1.49, so their edges may be other states than the real ones, or have other shapes.", "The remaining notes are on the crystal's structure and ground state.", "The magnetic order is undecided, since the lowest states are too close to rank with confidence.", "The gap depends on the order: in r²SCAN and on the same k-points, another state, with opposed spins and no net moment, has a gap that is 0.10 eV wider.", "In r²SCAN, a gap as narrow as this crystal's is often half the real one, or less."], "on_the_method": {"known_error": "We have no test on magnets or on bands as narrow as its electrons' and holes', whose masses depend strongly on the functional, and whose real carriers often hop as small polarons."}}, "run_times": {"this_property": ["r²SCAN single point with band energies, 5 runs (20 atoms, 108 k-points, spin-polarised): from 32 s (bands at 133 k-points) to 89 s (bands at 320 k-points) on 16 vCPUs, summing to 5.2 min.", "BoltzTraP2, band interpolation and Boltzmann transport (20 atoms, 6 bands, 430 irreducible k-points): 4 s on 4 vCPUs (AMD EPYC).", "Together these used 83 vCPU-minutes."]}}